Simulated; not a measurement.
{"property": "capture of carriers at a defect's level", "host": "β-Si₃N₄", "formula": "Si3N4", "space_group": "P6_3/m", "defect": "B on a site of Si next to B on a site of Si", "symbol": "B_Si–B_Si", "level": "(0/-1)", "series": ["Capture at the levels of B_Si–B_Si in β-Si₃N₄", "Capture at the (0/-1) level of B_Si in β-Si₃N₄, alone and with a neighbouring defect"], "method": "Every value is calculated by DFT, and not measured, in our plane-wave PAW DFT code. Each is under its method's name: the screened hybrid HSE06; DD-r²SCAN, which is r²SCAN with a share of 1/ε∞ = 0.248 of unscreened exact exchange; the middle-range hybrid HISS; or plain r²SCAN, whose gap is too narrow. The cell has 168 sites, on r²SCAN's lattice, with one mean-value k-point and smooth cutoffs centred on 480 eV (HSE06 and HISS) and 510 eV (DD-r²SCAN and r²SCAN). Each charge's start came from a search of many sites, shapes and spins in r²SCAN and HSE06, on an earlier build. HSE06 relaxed those starts. To find two states that a downhill path joins, one charge's structure is then given the other charge and relaxed. Each method relaxed both states at those spins, and followed each along the line through the minima, with closed shells kept unpolarised. Lower electronic states were searched for at both minima's structures, and not at the other points. The points take a looser SCF tolerance than the default, which moved a test's energy by under 0.2 meV. Where the carrier leaves its orbital on the defect, the difference of the two curves is extended as a straight line. Levels have Kumagai and Oba's correction (Phys. Rev. B 89, 195205), and count from that method's own band edges. The ions beyond the cell are added, as a second vibration that a point charge displaces, to the relaxation energies, Huang–Rhys factors, light, barriers and cross-sections. Cross-sections follow Alkauskas, Yan and Van de Walle (Phys. Rev. B 90, 075202), on each method's anharmonic curves. All take HSE06's electron–phonon coupling with the bands within 26 meV of the edge, uncorrected for the cell's charge, and a point charge's Sommerfeld factor at HSE06's harmonic mean mass. That analysis is by our own code. There is no spin–orbit coupling, dispersion term, vibrational entropy or narrowing of the gap by vibrations.", "lab_check": {"result": "This kind missed most of the marks that were set before it was compared with measurements. Only its levels passed. The figures are HSE06's, mostly for Si, Ge and GaN, and no gate oxide or silicon nitride was checked.", "levels": "Passed in HSE06 and DD-r²SCAN, and missed in the other two. 55 of 57 were found, and missed by 0.13 eV on average (10% of the gap), and by up to 0.67. DD-r²SCAN's missed by 0.13, HISS's by 0.18 and r²SCAN's by 0.28. Differences within a host missed by 0.14 eV, which is 90% of their mean size, though those over 0.2 eV had the right sign in 93% of pairs. The only three in oxides (Ga₂O₃ and ZnO) were all about 0.4 eV too shallow (34 to 71% of their depth). HSE06's gaps of GaN and AlN are 8% too narrow, and the other hybrids' 5 to 16% too wide. Oxides' gaps may be further off.", "relaxation_energies": "Missed. 20 were too large by 0.17 eV on average (53% of the measured mean), as an offset and not a factor, and the other hybrids' were larger still. In GaN about 0.07 eV of that comes from how the measured ones are defined. Changes within a host were good to 28%, and those over 0.1 eV had the right sign in 96% of pairs. Ten phonon energies were 37% too low, largely as they leave out the ions beyond the cell.", "light": "Missed. All 16 energies were too low, by 0.45 eV on average (17%; DD-r²SCAN's missed by 12% and HISS's by 11%) and by up to 1.3 in ZnO, though changes over 0.2 eV within a host all had the right sign. Ten widths in GaN were within 11% on average, but their order was unreliable.", "cross_sections": "Missed badly. 30 of 44 got a value. The 16 that release under three times their relaxation energy were off by a median factor of 10, and by up to 10⁵. The other 14 were off by a median factor of about 6,000, and by up to 10¹⁰ or more, nearly all too low, as were all 7 at attractive centres.", "barriers": "Missed. The cross-sections' own had a value for only 11, which missed by 0.02 eV on average, or as much as their size. Of the 16 classical barriers on the curves, 8 were under 0.1 eV, and the rest were 0.12 to 2.3 eV. So a high barrier or a small cross-section here doesn't show that the real capture is slow."}, "known_error": "A random sample, of 69 levels of 25 defects, was repeated in HSE06 in a cell about twice as large, at one k-point. In gaps over 2 eV the levels moved by 0.3% of the gap on average, the relaxation energies by 1.5% of their mean and the barriers by 5% of theirs. In narrower gaps those were 1.3%, 7% and 27%, the last mostly in a few cases. Cross-sections typically moved under twofold, but at worst by over 10⁵ (in Ge). By the later, fuller set of those repeats, about one in nine distances between the minima, and one in seven Huang–Rhys factors, moved by 10% or more. Searching 26 crossings in all coordinates changed their barriers by about 20% of their mean, and lowered 5 by over 0.1 eV. In a small cell, VASP's HSE06 repeated 172 sums of the two relaxation energies to 0.3% of their mean in the wider gaps, and to 0.5% in the narrower. In one more it ended in another electronic state, and was 55% higher. A barrier that rests on an extended curve is rough. Searching 61 defects again, with three times the random moves, found a lower state at 7 of their 183 stable charges (4%).", "definitions": "Q is the mass-weighted distance along the straight line from the higher charge's minimum (x = 0) to the lower's (x = 1). A charge's relaxation energy is its energy at the other's structure above its own minimum. Its phonon energy is from the cell's curvature along Q about that minimum, and its Huang–Rhys factor counts the phonons in its relaxation. A barrier on the curves is the least classical energy at which the two states meet, with the carrier at its band's edge. Tunnelling or a crossing off the line can make a real activation energy far lower, and a repulsive centre's field adds to it. Marcus's is (released − λ)²/4λ, for the mean relaxation energy λ, where the two are within twofold. A capture is inverted if it releases more than the final charge's relaxation energy. Light's energies are vertical ones, between the level and that band's edge. They're given where they lie in the gap and both charges keep the carrier on the defect, and don't show that it glows. A width is at half height, for a Gaussian. It takes one vibration along the line for all those in the cell, and so is narrower than they would give wherever soft and stiff ones both take part. A cross-section is for direct capture by many phonons alone, into one final structure, and is the coefficient over √(3kT/m), with the density-of-states mass. It leaves out capture through excited or hydrogen-like states, other vibrations, Auger capture and light, so a real one can be far larger. The carrier is taken to be in its band, though many oxides trap holes by themselves. A host's atom between the sites, with an empty site beside it, has sometimes just swung aside by about 1 Å, with its bonds whole. A small v is a vacancy.", "notes_with_values_in_HSE06_unless_they_name_another_method": ["Some of these results are doubtful; see the notes after them."], "band_gap_eV": {"HSE06": 5.77, "DD-r²SCAN": 6.95, "HISS": 6.62, "r²SCAN": 4.99}, "level_above_valence_band_eV": {"HSE06": 1.61, "DD-r²SCAN": 2.0, "HISS": 2.17, "r²SCAN": 0.72}, "distance_between_the_minima_u½Å": {"HSE06": 6.0, "DD-r²SCAN": 5.97, "HISS": 6.04, "r²SCAN": 5.93}, "longest_move_of_an_atom_Å": {"HSE06": 1.24, "DD-r²SCAN": 1.23, "HISS": 1.25, "r²SCAN": 1.22}, "part_of_each_relaxation_energy_from_ions_beyond_the_cell_eV": 0.21, "states": [{"charge": 0, "net_spin_μB": 0, "structure_in_HSE06": "One N lies between the sites, with 1 B at 1.46 Å, 1 N at 1.48 Å and 1 Si at 1.78 Å. One B lies 0.33 Å from a 4-fold site of Si, with 3 N at 1.46 to 1.48 Å. One B lies 0.67 Å from a 4-fold site of Si, with 3 N at 1.46 to 1.50 Å. A 3-fold site of N is empty, 1.21 Å from the N, 1.87 Å from the B and 2.40 Å from the B.", "relaxation_energy_eV": {"HSE06": 2.14, "DD-r²SCAN": 2.44, "HISS": 2.93}, "phonon_energy_meV": {"HSE06": 77, "DD-r²SCAN": 77, "HISS": 81}, "Huang_Rhys_factor": {"HSE06": 27.0, "DD-r²SCAN": 31.0, "HISS": 35.0}}, {"charge": -1, "net_spin_μB": 1, "structure_in_HSE06": "One B lies on a 4-fold site of Si, with 4 N at 1.59 to 1.71 Å. One B lies on a 4-fold site of Si, with 4 N at 1.56 to 1.73 Å. Those two atoms are 3.05 Å apart.", "relaxation_energy_eV": {"HSE06": 3.85, "DD-r²SCAN": 4.09, "HISS": 4.06, "r²SCAN": 3.91}, "phonon_energy_meV": {"HSE06": 72, "DD-r²SCAN": 69, "HISS": 69}, "Huang_Rhys_factor": {"HSE06": 52.0, "DD-r²SCAN": 58.0, "HISS": 57.0}}], "electron_capture": {"reaction": "B_Si–B_Si(0) + e⁻ → B_Si–B_Si(-1)", "centre": "neutral", "energy_released_eV": {"HSE06": 4.16, "DD-r²SCAN": 4.95, "HISS": 4.46, "r²SCAN": 4.27}, "barrier_on_the_curves_eV": {"HSE06": "not found, as too few points count", "DD-r²SCAN": "not found, as too few points count", "HISS": "not found, as too few points count"}, "Marcus's_barrier_eV": {"HSE06": 0.11, "DD-r²SCAN": 0.22, "HISS": 0.07}, "emitted_light_eV": {"HSE06": 0.31, "DD-r²SCAN": 0.87, "HISS": 0.4, "r²SCAN": 0.35}, "no_cross_section": "The curves give none."}, "hole_capture": {"reaction": "B_Si–B_Si(-1) + h⁺ → B_Si–B_Si(0)", "centre": "attractive", "energy_released_eV": {"HSE06": 1.61, "DD-r²SCAN": 2.0, "HISS": 2.17, "r²SCAN": 0.72}, "barrier_rests_on_an_extended_curve_in": "HISS", "Marcus's_barrier_eV": {"HSE06": 0.16, "DD-r²SCAN": 0.12, "HISS": 0.13}, "absorbed_light_that_frees_the_carrier_eV": {"HSE06": 5.46, "DD-r²SCAN": 6.08, "HISS": 6.23, "r²SCAN": 4.64}, "doubts_on_the_cross_section": "The coupling was taken at a minimum beyond the stretch over which the curves follow one orbital, so it may be another orbital's. An attractive centre often captures much faster through its hydrogen-like states.", "direct_multiphonon_cross_section_at_300_K_cm²": {"HSE06": 1.9e-19, "DD-r²SCAN": 2.5e-19, "HISS": "under 1e-24"}, "in_HSE06": {"coupling_eV_per_u½Å": 0.006, "coupling_taken_at": "B_Si–B_Si(0)", "Sommerfeld_factor_at_300_K": 21.0, "coefficient_at_300_K_cm³_per_s": 2.3e-12, "cross_section_cm²": {"150 K": 1.7e-23, "450 K": 3.5e-18}, "its_activation_energy_near_300_K_eV": 0.23}}, "agreement_between_methods": {"the_level_lies": {"in the gap's lower half": "HSE06, DD-r²SCAN, HISS and r²SCAN"}, "the_electron's_capture_is": {"inverted": "HSE06, DD-r²SCAN and HISS"}, "the_hole's_capture_is": {"not inverted": "HSE06, DD-r²SCAN and HISS"}, "range_of_λ_among_the_hybrids_as_percent_of_its_mean": 15}, "atoms_in_HSE06": {"orbital_that_takes_the_carrier": "By Löwdin's projections at x = 0.7 and one k-point, which can make like atoms differ, it has 49% on N1 (mostly p) and 12% on N3 (mostly p), and 5% on the half of the atoms that is furthest from the defect.", "bonds_and_near_distances_that_change_most_Å_from_0_to_-1": ["N1–B2 3.554 → 1.731", "N1–N3 1.482 → 2.683", "N3–B1 2.086 → 1.609", "N1–B1 1.460 → 1.707", "N7–B2 1.497 → 1.601", "N6–B2 1.496 → 1.600"], "columns": "atom | place at x = 0, in Å from the defect's middle | move to x = 1, in Å | moments at x = 0 and 1, in μB | Bader charges likewise", "nearest_atoms": ["N1 | -1.12 -0.68 0.00 | 1.21 0.24 0.00 | 0.00 0.71 | -1.53 -1.59", "B1 | -1.21 0.78 0.00 | -0.13 -0.28 0.00 | 0.00 0.01 | 2.30 2.24", "B2 | 2.24 0.47 0.00 | -0.54 -0.27 0.00 | 0.00 0.01 | 2.27 2.24", "N2 | 1.59 1.78 0.00 | -0.05 -0.03 0.00 | 0.00 0.00 | -2.34 -2.34", "N3 | -2.60 -0.77 -0.01 | 0.01 0.27 0.00 | 0.00 0.00 | -1.62 -2.32", "N4 | -1.30 1.44 1.32 | -0.03 -0.09 0.01 | 0.00 0.02 | -2.35 -2.32", "N5 | -1.30 1.44 -1.32 | -0.03 -0.09 -0.02 | 0.00 0.02 | -2.35 -2.32", "N6 | 2.58 -0.18 -1.30 | -0.14 -0.13 -0.03 | 0.00 0.01 | -2.34 -2.32", "N7 | 2.58 -0.17 1.31 | -0.15 -0.13 0.02 | 0.00 0.01 | -2.34 -2.32", "Si1 | -0.34 -2.28 0.00 | 0.21 0.04 0.00 | 0.00 0.04 | 3.16 3.16", "N8 | 0.11 -0.59 -2.76 | -0.04 0.01 -0.07 | 0.00 0.05 | -2.39 -2.37", "N9 | 0.11 -0.59 2.77 | -0.04 0.01 0.07 | 0.00 0.05 | -2.39 -2.37"]}, "curves_in_HSE06": {"columns": "x | Q in u½Å | the cell's energy in eV above its own minimum, of B_Si–B_Si(0) | of B_Si–B_Si(-1). Brackets mark a point that the curve leaves out, as one charge's electrons are changing their state there or before it, and a dash one that wasn't obtained.", "points": ["-0.26 | -1.56 | 2.655 | (6.426)", "-0.20 | -1.23 | 1.445 | (5.264)", "-0.14 | -0.87 | 0.634 | (4.477)", "-0.09 | -0.55 | 0.232 | (4.060)", "0.00 | 0.00 | 0.000 | (3.641)", "0.10 | 0.60 | 0.182 | (3.239)", "0.20 | 1.20 | 0.595 | (2.739)", "0.30 | 1.80 | 1.101 | (2.256)", "0.40 | 2.40 | 1.628 | (1.867)", "0.50 | 3.00 | 2.146 | (1.594)", "0.60 | 3.60 | 2.525 | (1.445)", "0.70 | 4.20 | 2.556 | 0.933", "0.80 | 4.80 | 2.344 | 0.454", "0.90 | 5.40 | 2.061 | 0.130", "1.00 | 6.00 | 1.938 | 0.000", "1.11 | 6.65 | (2.150) | 0.246", "1.16 | 6.97 | (2.522) | 0.652", "1.22 | 7.32 | (3.295) | 1.474", "1.27 | 7.62 | (4.456) | 2.687"]}, "host_crystal": {"primitive_cell_Å": ["0.0000 0.0000 -2.9061", "3.8027 -6.5865 0.0000", "-7.6055 0.0000 0.0000"], "supercell_matrix": [[0, 2, 1], [0, 1, -1], [-4, -1, 0]], "nearest_image_Å": 13.2, "means_over_directions_in_r²SCAN": {"optical_permittivity": 4.02, "static_permittivity": 7.75, "mean_longitudinal_optical_phonon_meV": 130}, "masses_of_one_band_and_valley_in_HSE06": {"electron": {"density_of_states": 0.71, "harmonic_mean": 0.47}, "hole": {"density_of_states": 1.0, "harmonic_mean": 0.96}}}, "notes_on_the_results": {"notes_with_values_in_HSE06_unless_they_name_another_method": ["At the other charge's structure B_Si–B_Si(0) has a lower electronic state than the one whose values are given: by 0.65 eV in HSE06 (net spin 2 μB), 0.86 eV in DD-r²SCAN (net spin 2 μB) and 0.88 eV in HISS (net spin 2 μB).", "In HSE06, DD-r²SCAN and HISS the carrier changes its orbital on the defect between the minima. The curves keep to one orbital, so barriers beyond that change are less sure.", "In HSE06, DD-r²SCAN and HISS a curve has a hump between the minima, so the straight line is a poor path, and its barriers, phonon energies and cross-sections may be far off.", "In r²SCAN the two states didn't keep one localised orbital and their own minima along the line, so there are no curves."]}, "run_times": ["HSE06 relaxation and search for lower electronic states in our DFT code, 3 runs (168 atoms): 16 to 58 s each on one H100.", "HSE06 in our DFT code: both charges' relaxations, the points of both curves, and the searches for lower electronic states (168 atoms): 181 s on one H100.", "HSE06 relaxation of the perfect supercell, and band edges in the primitive cell, in our DFT code (168 atoms): 27 s on one H200.", "HSE06 electron–phonon couplings with the band edges in our DFT code (168 atoms): 52 s on one H100.", "DD-r²SCAN in our DFT code: both charges' relaxations, the points of both curves, and the searches for lower electronic states (168 atoms): 259 s on one H100.", "DD-r²SCAN relaxation of the perfect supercell, and band edges in the primitive cell, in our DFT code (168 atoms): 17 s on one H200.", "HISS in our DFT code: both charges' relaxations, the points of both curves, and the searches for lower electronic states (168 atoms): 247 s on one H100.", "HISS relaxation of the perfect supercell, and band edges in the primitive cell, in our DFT code (168 atoms): 37 s on one H200.", "r²SCAN in our DFT code: both charges' relaxations, the points of both curves, and the searches for lower electronic states (168 atoms): 1,069 s on 32 vCPUs (Intel Xeon 6975P-C).", "r²SCAN relaxation of the perfect supercell, and band edges in the primitive cell, in our DFT code (168 atoms): 12 s on 32 vCPUs (AMD EPYC)."]}